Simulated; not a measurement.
{"formula": "C18H20CuN4O6", "space_group": "P-1", "property": "surface energy and band edges", "of": {"face": "(1 -1 1)", "termination": "H, with OH4 at 0.21 Å beneath it as cut"}, "method": {"name": "r²SCAN+rVV10 on a slab, with HSE06 for the band edges that are marked so", "program": "dft", "known_error": "Magnets with a gap are untested, and on ten faces of other crystals ionisation energies were on average 0.8 eV too low in r²SCAN and 0.4 eV off in HSE06, and up to 1.7 and 1.1 too low."}, "notes": ["The slab was started in the crystal's magnetic order, and no other was tried at the face.", "The band edges are the crystal's own, and leave out the face's states in the gap.", "Layers, chains or molecules can stay where the learned potential left them, with forces under the limit, so the outer atoms' moves are unsure.", "The moments are sizes, for each element's outermost atoms, however deep those lie. Each is within a sphere whose radius is about 0.4 of its atom's shortest bond, so a change in that bond at the face changes the value by that alone.", "The cut breaks only hydrogen bonds, 1.8 H···O (1.60 Å) per nm², for the two new faces together.", "The slab's atoms weren't shaken in DFT, so any distortion that orders the orbitals at the face may have been missed. In our tests with a U on six faces whose ions have a choice of orbitals, shaking lowered two surface energies, by 12 and 23%.", "The slab is bare and stoichiometric. A learned potential (PET-OMat) chose its cut and starting positions, from which r²SCAN+rVV10 relaxed it, with its middle held. A reconstruction may have been missed.", "The remaining notes are on the crystal's structure and ground state.", "r²SCAN binds monovalent Cu in oxides too weakly against divalent Cu and the metal, by about 0.1 eV for each Cu atom in our test against measurement. So it makes Cu₂O unstable against CuO and Cu, though the real one is stable.", "Without a U, the gap in r²SCAN+rVV10 of a compound with moments on an open d shell can be several times too narrow.", "r²SCAN+rVV10 can choose the wrong magnetic order, or give one to a crystal that really has none."], "caution": "Some of these results are doubtful; see the notes after them.", "structure": {"cell": {"a": 7.643, "b": 7.73, "c": 8.967, "alpha": 65.48, "beta": 71, "gamma": 79.57}, "sites": [["N", "2i", 0.1972, 0.1677, 0.9547], ["N", "2i", 0.2361, 0.4529, 0.3338], ["H", "2i", 0.0419, 0.2958, 0.4826], ["H", "2i", 0.1702, 0.3445, 0.7147], ["H", "2i", 0.1902, 0.8092, 0.564], ["H", "2i", 0.2182, 0.05, 0.4244], ["H", "2i", 0.2302, 0.6065, 0.0824], ["H", "2i", 0.2428, 0.0104, 0.1894], ["H", "2i", 0.4547, 0.5135, 0.6276], ["H", "2i", 0.4694, 0.8309, 0.8771], ["H", "2i", 0.4795, 0.7986, 0.6373], ["H", "2i", 0.48, 0.1447, 0.5808], ["Cu", "1a", 0, 0, 0], ["C", "2i", 0.1395, 0.9984, 0.6885], ["C", "2i", 0.2469, 0.9415, 0.5402], ["C", "2i", 0.2541, 0.3094, 0.8011], ["C", "2i", 0.2939, 0.1246, 0.0675], ["C", "2i", 0.3033, 0.5667, 0.1792], ["C", "2i", 0.4125, 0.4032, 0.7535], ["C", "2i", 0.4547, 0.9099, 0.5206], ["C", "2i", 0.4532, 0.2136, 0.0298], ["C", "2i", 0.4798, 0.6477, 0.1329], ["O", "2i", 0.0226, 0.1376, 0.6706], ["O", "2i", 0.0694, 0.3895, 0.3606], ["O", "2i", 0.1697, 0.8977, 0.8325]], "relaxed_in": "r²SCAN+rVV10", "starting_structure": "a measured one from the Crystallography Open Database", "slab": {"atoms": 245, "thickness_A": 20.1, "surface_cell": {"a": 9.71, "b": 11.81, "gamma": 81.0}}}, "values": {"surface_energy_J_per_m2": 0.17, "ionisation_energy_eV": 5.54, "electron_affinity_eV": 3.81, "ionisation_energy_hse06_eV": 6.63, "electron_affinity_hse06_eV": 2.84, "gap_at_face_eV": 1.53, "filled_surface_states_above_valence_top_eV": 0.19, "tensile_surface_stress_averaged_over_directions_N_per_m": 0.2, "outer_atoms_move_out_from_slab_middle_A": {"H": 0.53}, "moment_within_spheres_of_topmost_atoms_μB": {"Cu": 0.63}, "their_moment_within_spheres_in_the_crystal_μB": {"Cu": 0.64}}, "ground_state": {"method": "r²SCAN+rVV10", "program": "dft", "energy_above_hull_meV_per_atom": 265, "magnetic_order": "ferromagnetic", "kind_of_order_is_decided_in_this_method": false}, "notes_on_the_results": {"notes": ["Relaxing moves H atoms by up to 2.1 Å, so the values are of a face that has rearranged, and may no longer end as it was cut.", "The remaining notes are on the crystal's structure and ground state.", "Its volume ends 7% smaller and its cell's b ends 6% shorter than in the measured structure from which it began. The calculation leaves out thermal and zero-point expansion.", "The magnetic order is undecided, since the lowest states are too close to rank with confidence. The spins lie 7.6 Å or more apart and hardly couple, so they would be paramagnetic at all but the lowest temperatures.", "The gap depends on the order: in r²SCAN+rVV10 and on the same k-points, another state, with opposed spins and no net moment, has a gap that is 0.09 eV wider."]}, "run_times": {"this_property": ["The learned potential PET-OMat, first guess at the structure, which DFT may not use (49 atoms): 31 s on 4 vCPUs (AMD EPYC).", "The learned potential PET-OMat, screening and relaxations of candidate slabs, 6 runs: from 8 s (at most 96 atoms) to 41 min (at most 200 atoms, 15 faces) on 16 vCPUs, summing to 57 min.", "r²SCAN+rVV10 relaxation in a fixed cell, 5 runs (spin-polarised, cell with vacuum): from 2.4 min (98 atoms, 6 k-points, 17 steps) to 5.1 min (147 atoms, 4 k-points, 22 steps) on 16 vCPUs (AMD EPYC), summing to 17 min.", "r²SCAN+rVV10 single point, 10 runs (spin-polarised): from 15 s (49 atoms, 36 k-points) to 2.1 min (245 atoms, 6 k-points, cell with vacuum) on 16 vCPUs (AMD EPYC), summing to 7.5 min.", "r²SCAN+rVV10 single point with band energies, 3 runs (spin-polarised): from 13 s (49 atoms, 18 k-points, bands at 1 k-point) to 4.2 min (245 atoms, 6 k-points, bands at 14 k-points, cell with vacuum) on 16 vCPUs (AMD EPYC), summing to 6.6 min.", "HSE06 single point with band energies (49 atoms, 18 k-points, bands at 3 k-points, spin-polarised): 57 s on 16 vCPUs (AMD EPYC).", "HSE06 single point, 2 runs (4 k-points, spin-polarised, cell with vacuum): 2.3 min (98 atoms) and 6.4 min (147 atoms) on 16 vCPUs (AMD EPYC).", "Together these used 26 vCPU-hours.", "These runs were for 3 cuts of its faces together."]}}